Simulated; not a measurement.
{"formula": "HgFeNpO6", "space_group": "P4_2nm", "property": "magnetic ground state among collinear orders", "method": {"name": "r²SCAN+U (U = 2.5 eV on Fe)", "program": "dft", "known_error": "On oxides and halides with a U in our tests, it told rightly whether a magnet has a net moment or is an antiferromagnet in 158 of 184, missed measured ordered moments by 0.3 μB on average, and gave an order to 10 of 11 that really have none."}, "notes": ["The moments are spins alone, and a site's is that within a sphere whose radius is about 0.4 of its atom's shortest bond.", "A label such as O1 counts that element's sites, in the structure's order.", "The values with spin–orbit coupling rest on a further run, with no atom moved and the spins started along c. All the others leave it out.", "The ground state's band edges weren't searched for again with spin–orbit coupling, so its gap with that may be too wide. The ground state's two gaps alone don't show whether spin–orbit coupling has inverted the bands.", "In our tests on oxides, the gap in r²SCAN with a U missed measured ones by 0.5 eV on average, and was about as often too wide as too narrow.", "With spin–orbit coupling a gap in r²SCAN+U is usually too narrow, unless the bands are inverted, so it needn't be nearer the real one than the gap without."], "caution": "Some of these results are doubtful; see the notes after them.", "values": {"magnetic_order": "antiferromagnetic", "kind_of_order_is_decided_in_this_method": true, "net_moment_μB_per_formula_unit": 0.0, "site_moments_μB": {"Fe": [3.93, -3.93], "O1": [0.1, -0.1], "O3": [0.07, -0.07]}, "with_spin_orbit": {"sizes_of_spin_moments_μB": {"Fe": 3.92}}, "without_it_on_the_same_k_points": {"sizes_of_spin_moments_μB": {"Fe": 3.93}}, "list_of_orders": [{"order": "the ground state's order (spins opposed in all of the Fe–Fe pairs at 4.88 Å and half at 6.01 Å)", "energy_meV_per_magnetic_atom": -5.8}, {"order": "spins opposed in half of the Fe–Fe pairs at 4.88 Å and half at 6.01 Å", "energy_meV_per_magnetic_atom": -4.8}, {"order": "spins opposed in none of the Fe–Fe pairs at 4.88 Å and all at 6.01 Å", "energy_meV_per_magnetic_atom": -4.4}, {"order": "spins opposed in none of the Fe–Fe pairs at 4.88 Å and half at 6.01 Å", "energy_meV_per_magnetic_atom": -2.2}, {"order": "parallel spins", "energy_meV_per_magnetic_atom": 0}]}, "structure": {"cell": {"a": 4.878, "c": 9.849}, "sites": [["Hg", "2a", 0, 0, 0], ["Fe", "2a", 0, 0, 0.3396], ["Np", "2a", 0, 0, 0.6712], ["O", "4c", 0.1797, 0.1797, 0.5018], ["O", "4c", 0.2167, 0.2167, 0.1882], ["O", "4c", 0.2175, 0.2175, 0.8123]], "relaxed_in": "r²SCAN+U (U = 2.5 eV on Fe)", "starting_structure": "a calculated one from the Alexandria database"}, "ground_state": {"method": "r²SCAN+U", "program": "dft", "energy_above_hull_meV_per_atom": 115}, "notes_on_the_results": {"notes": ["By their coarse meshes of k-points, the list's energies can be several meV off.", "Spins are opposed in all of the Fe–Fe pairs at 4.88 Å and in half at 6.01 Å. The spins form (111) layers 1.6 Å apart, two up and two down.", "This is the lowest state found from eight collinear starts. The list's distances and energies, per Fe, are from rougher runs with fewer k-points, on the structure relaxed from parallel spins. With the full k-points, and relaxed only where that promised a gain, this state lies 5.9 meV per Fe below parallel spins. Relaxing this order promised next to no gain, so its structure is the one to which the parallel start relaxed. The list leaves out the state without moments, which lies at +2757."]}}